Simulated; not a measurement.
{"formula": "TiMnCu4In2", "space_group": "P4/mmm", "property": "relaxed structure and formation energy", "method": {"name": "r²SCAN", "program": "dft", "known_error": "On magnetic metals in our tests, it missed measured formation enthalpies by 0.08 eV per atom and volumes by 2% on average. Its competing phases and elements may have used any of our builds. Put on one zero, their energies agreed within 0.13 meV per atom in nine of ten, but about one magnetic run in fifty ended in another state."}, "notes": ["A learned potential took the relaxation's first steps, and DFT finished it. No distortion of lower symmetry was looked for, except any that an order of spins or orbitals brings, so the crystal may be unstable against one.", "The hull is built from a list of measured and predicted phases of these elements, in the same method. Most of those were relaxed by a learned potential and then loosely by DFT, which in a few left the potential's cell as it was.", "In our tests the cohesive energies of 22 transition metals missed by 0.4 eV per atom on average, and a compound carries its elements' errors in proportion.", "The states at the Fermi level are averaged over about 0.1 eV.", "A label such as In1 counts that element's sites, in the structure's order.", "Our list of phases has no other structure of this formula, so none was compared.", "r²SCAN can give a metal moments that are too large, or that the real one lacks, and can choose the wrong order."], "values": {"formation_energy_eV_per_atom": -0.099, "energy_above_hull_meV_per_atom": 26, "cohesive_energy_eV_per_atom": 3.64, "band_gap_eV": 0.0, "states_at_fermi_level_per_eV_per_atom": 0.4, "unenhanced_sommerfeld_coefficient_mJ_per_K2_per_mol_of_atoms": 0.93, "density_g_per_cm3": 8.21, "volume_Å3_per_atom": 14.84, "magnetic_order": "ferromagnetic", "kind_of_order_is_decided_in_this_method": true, "net_moment_μB_per_formula_unit": 4.33, "dimensions_of_bonding": 3, "is_polar": false, "nearest_neighbours_Å": {"Cu–In": 2.68, "Mn–Cu": 2.68, "Ti–Cu": 2.68}, "neighbours": {"Ti": "8 Cu at 2.68 Å and 6 In (2 at 3.08 and 4 at 3.11 Å)", "Mn": "8 Cu at 2.68 Å and 6 In (2 at 3.08 and 4 at 3.11 Å)", "Cu": "2 Ti at 2.68 Å, 4 In at 2.68 Å, 2 Mn at 2.68 Å and 6 Cu (1 at 3.07, 1 at 3.09 and 4 at 3.11 Å)", "In1": "8 Cu at 2.68 Å, 2 Ti at 3.08 Å and 4 Mn at 3.11 Å", "In2": "8 Cu at 2.68 Å, 2 Mn at 3.08 Å and 4 Ti at 3.11 Å"}, "lowest_mixture_of_other_formulas": [{"formula": "MnCu4In", "space_group": "P6_3mc", "share_of_atoms": 0.609, "formation_energy_eV_per_atom": -0.062, "structure_is_from": "the Materials Project"}, {"formula": "Ti2Cu2In", "space_group": "P4_2/mnm", "share_of_atoms": 0.205, "formation_energy_eV_per_atom": -0.223, "structure_is_by_analogy": true}, {"formula": "Ti2In5", "space_group": "P4/mbm", "share_of_atoms": 0.15, "formation_energy_eV_per_atom": -0.251, "structure_is_from": "the Materials Project"}, {"formula": "Mn2Cu", "space_group": "I4/mmm", "share_of_atoms": 0.035, "formation_energy_eV_per_atom": -0.118, "structure_is_from": "our own calculations"}], "energy_above_that_mixture_meV_per_atom": 26}, "structure": {"cell": {"a": 4.391, "c": 6.156}, "sites": [["Ti", "1a", 0, 0, 0], ["Mn", "1d", 0.5, 0.5, 0.5], ["Cu", "4i", 0, 0.5, 0.2493], ["In", "1b", 0, 0, 0.5], ["In", "1c", 0.5, 0.5, 0]], "relaxed_in": "r²SCAN", "before_relaxation": {"source": "a calculated one from the Open Quantum Materials Database", "space_group": "P4/mmm", "cell": {"a": 4.397, "c": 6.214}, "sites": [["Ti", "1a", 0, 0, 0], ["Mn", "1d", 0.5, 0.5, 0.5], ["Cu", "4i", 0, 0.5, 0.2542], ["In", "1b", 0, 0, 0.5], ["In", "1c", 0.5, 0.5, 0]]}}, "notes_on_the_results": {"notes": ["The formation energy is relative to ω-Ti (lower in r²SCAN than its usual form), antiferromagnetic δ-Mn (lower in r²SCAN than its usual form), fcc Cu and tetragonal In."]}, "run_times": {"relaxation_and_ground_state": ["The learned potential PET-OMat, first guess at the structure, which DFT may not use (8 atoms): 10 s on 4 vCPUs (AMD EPYC).", "r²SCAN single point, 10 runs (spin-polarised): from 8 s (8 atoms, 72 k-points) to 37 s (16 atoms, 200 k-points, light settings) on 4 vCPUs, summing to 3.7 min.", "r²SCAN single point, 5 runs (spin-polarised): from 13 s (32 atoms, 98 k-points, light settings) to 62 s (32 atoms, 196 k-points) on 16 vCPUs, summing to 2.1 min.", "r²SCAN relaxation, 3 runs (spin-polarised): from 9 s (8 atoms, 288 k-points, 4 steps) to 1.7 min (32 atoms, 196 k-points, 5 steps) on 16 vCPUs (AMD EPYC), summing to 2.5 min.", "r²SCAN single point with band energies (8 atoms, 784 k-points, bands at 186 k-points, spin-polarised): 14 s on 16 vCPUs (AMD EPYC).", "Together these used 93 vCPU-minutes."]}}